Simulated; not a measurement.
{"formula": "Rb3Mn4F12", "space_group": "Im-3m", "property": "magnetic ordering temperature, exchange couplings and magnons", "method": {"name": "r²SCAN linear response, with a classical Monte Carlo", "program": "The DFT code and UppASD 6.0.2"}, "notes": ["The spins are turned slightly, with all the electrons free to relax, and the energy is mapped on E = −Σ J e·e over pairs of unit vectors, so a positive J favours parallel spins.", "The response leaves out the U with which the crystal was relaxed.", "The Curie–Weiss temperature is much rougher than an ordering temperature, and can have the wrong sign where couplings compete.", "A coupling's neighbours are the number of such pairs that an atom of its first site has, on average.", "The remaining notes are on the crystal's structure and ground state.", "r²SCAN+U can choose the wrong magnetic order, or give one to a crystal that really has none."], "caution": "Some of these results are doubtful; see the notes after them.", "values": {"curie_temperature_K": 165, "mean_field_temperature_K": 248, "curie_weiss_temperature_K": 248, "model_keeps_the_order": true, "magnon_bandwidth_meV": 58, "spin_wave_stiffness_meV_Å2": 53, "exchange_stiffness_pJ_per_m": 1.4, "mean_spins_with_what_they_induce_μB": {"Mn": 4.75}, "chief_couplings": [{"pair": "Mn–Mn", "distance_Å": 4.15, "neighbours": 6, "J_meV": 11.4}, {"pair": "Mn–Mn", "distance_Å": 5.87, "neighbours": 6, "J_meV": 0.5}, {"pair": "Mn–Mn", "distance_Å": 5.87, "neighbours": 6, "J_meV": 0.2}, {"pair": "Mn–Mn", "distance_Å": 8.31, "neighbours": 6, "J_meV": -1.5}]}, "structure": {"cell": {"a": 8.307}, "sites": [["Rb", "6b", 0, 0.5, 0.5], ["Mn", "8c", 0.25, 0.25, 0.25], ["F", "24h", 0, 0.2552, 0.2552]], "relaxed_in": "r²SCAN+U (U = 1.7 eV on Mn)", "starting_structure": "a calculated one from the Alexandria database"}, "ground_state": {"method": "r²SCAN+U", "program": "dft", "energy_above_hull_meV_per_atom": 14, "magnetic_order": "ferromagnetic"}, "notes_on_the_results": {"notes": ["An oxide or a halide without a gap is often a false metal, whose couplings can be far from the real crystal's.", "In this calculation it is a metal.", "All of one atom's couplings add up to: Mn +64.2 meV. The model fades them out between 12 and 24 Å, and each sum is of the faded ones, though the chief couplings are given whole.", "In the model this order is stable against every small turn, so no spiral, canting or other order lies lower.", "The magnons are from linear spin-wave theory without anisotropy. The higher magnons would be broadened by the electrons' spin flips.", "The response is on a k-mesh of 343 points, with a smearing of 0.1 eV.", "A metal's distant couplings converge slowly. In our test on 142 metals of up to 16 atoms, by the force theorem, a k-mesh 1.5 times as fine, with the couplings faded out by 36 Å, changed the mean-field temperature by a median 1%. It changed those stiffnesses and magnon speeds that we would give as values by a median 3%, and one in ten by over 14%, and it reversed the order's stability against small turns in 9 of the metals.", "The remaining notes are on the crystal's structure and ground state.", "The crystal comes out as a metal with its U, which suits insulators: a U favours moments, and an order of charges or orbitals that would open a gap can be missed."]}, "run_times": {"this_property": ["r²SCAN single point (19 atoms, 4×4×4 k-mesh, spin-polarised, light settings): 21 s on 4 vCPUs (Intel Xeon).", "r²SCAN single point with exchange couplings (19 atoms, 7×7×7 k-mesh, spin-polarised): 14 min on 4 vCPUs (Intel Xeon).", "UppASD, classical Heisenberg Monte Carlo temperature scan with the model's ground state and spin waves (4 spins and 1,596 couplings per cell, supercells of some thousands of spins): 2.4 min on 2 vCPUs (Intel Xeon).", "Together these used 61 vCPU-minutes."]}}